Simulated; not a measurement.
{"formula": "Ti2IrPd5", "space_group": "Pbam", "property": "electric field gradients and quadrupole couplings", "method": {"name": "r²SCAN", "program": "our DFT code", "known_error": "These runs use's own PAW data, which differ from the ground state's."}, "notes": ["The gradients are for atoms at rest. Vzz is the tensor's principal value of largest size. A coupling is the size of eQVzz/h, for the isotope's tabulated quadrupole moment Q (Stone, IAEA, INDC(NDS)-0833, 2021). A site's number counts its element's sites in the structure's order.", "Spin–orbit coupling is left out, which can move the gradients at and beside Ir. In our tests it moved some heavy elements' by next to nothing, and Bi's in Bi₂Se₃ by over half."], "caution": "Some of these results are doubtful; see the notes after them.", "values": {"sites": {"Ti": {"Vzz_1e21_V_per_m2": 0.71, "asymmetry": 0.73, "isotope": "49Ti", "quadrupole_coupling_size_MHz": 4.21, "highest_NQR_line_MHz": 0.852}, "Ir": {"Vzz_1e21_V_per_m2": -11.4, "asymmetry": 0.24, "Vzz_axis": "at 89° to its shortest bond (to Ti)", "isotope": "191Ir", "quadrupole_coupling_size_MHz": 225, "highest_NQR_line_MHz": 114}, "Pd1": {"Vzz_1e21_V_per_m2": -5.9, "asymmetry": 0.26, "isotope": "105Pd", "quadrupole_coupling_size_MHz": 94.1, "highest_NQR_line_MHz": 27.9}, "Pd2": {"Vzz_1e21_V_per_m2": -5.75, "asymmetry": 0.08, "isotope": "105Pd", "quadrupole_coupling_size_MHz": 91.7, "highest_NQR_line_MHz": 27.5}, "Pd3": {"Vzz_1e21_V_per_m2": -5.81, "asymmetry": 0.01, "isotope": "105Pd", "quadrupole_coupling_size_MHz": 92.7, "highest_NQR_line_MHz": 27.8}}}, "structure": {"cell": {"a": 5.523, "b": 11.042, "c": 3.853}, "sites": [["Ti", "4g", 0.2331, 0.119, 0], ["Ir", "2b", 0, 0, 0.5], ["Pd", "2d", 0, 0.5, 0.5], ["Pd", "4g", 0.2461, 0.3743, 0], ["Pd", "4h", 0.0085, 0.7496, 0.5]], "relaxed_in": "r²SCAN", "starting_structure": "a calculated one from the Alexandria database"}, "ground_state": {"method": "r²SCAN", "program": "our DFT code", "energy_above_hull_meV_per_atom": 32, "magnetic_order": "none"}, "notes_on_the_results": {"notes": ["By Löwdin's projections in our DFT code, Ir's d orbitals hold 8.06 electrons, and dxy + dx²−y² − (dxz + dyz)/2 − dz² is +0.01, with z along the axis of Vzz. These counts move charge from anions to cations, so they compare only between sites with like neighbours, and to about 0.03 electron. A positive imbalance makes Vzz more positive, but uneven p orbitals, which aren't counted, often outweigh it.", "The gradient at Pd1, Pd2 and Pd3 is what is left of large parts that cancel. In our repeats of gradients over 0.3 × 10²¹ V/m² that passed our other checks, our DFT code's and VASP's sizes differed by over a quarter at 3 of 36 sites of Pd.", "The gradient at Ir is less sure than the known error says.", "At Ti, Pd1, Pd2 and Pd3, a coarser mesh of k-points may change the gradient by up to a quarter, or by 0.04 × 10²¹ V/m² where it is small."]}, "run_times": {"this_property": ["Our DFT code, r²SCAN single point with electric field gradients (16 atoms, 768 k-points): 2.2 min on 4 vCPUs (Intel Xeon).", "Our DFT code, r²SCAN single point with electric field gradients on a coarser k-mesh as a check (16 atoms, 420 k-points): 55 s on 4 vCPUs (Intel Xeon).", "Our DFT code, r²SCAN single point (16 atoms, 420 k-points): 32 s on 16 vCPUs (Intel Xeon).", "Together these used 21 vCPU-minutes."]}}